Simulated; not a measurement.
{"formula": "Ti3W2O12", "space_group": "Pbcn", "property": "orbital make-up of the electronic states", "method": {"name": "r²SCAN, with Löwdin's projections of the states", "program": "our DFT code", "known_error": "In our tests on 61 crystals, our DFT code and VASP agreed within 0.05 eV on a centre and 1 point on a share nine times in ten, but another choice of orbitals often changes a share by 10 to 60% of itself, and typically moves a centre by 0.1 eV, or by 0.3 for an early metal's d and 0.7 for a metal's p."}, "notes": ["Our DFT code projects the states on free atoms' orbitals, made orthogonal by Löwdin's method, and our own script averages over energy, so counts and shares are approximate.", "A shell's centre is the mean energy of the middle 80% of its filled states, over all its element's atoms, and its marks are the means around their 10% and 90% points. Its count includes its share of the bonds, so a formally empty shell has one too.", "What a shell has below the lowest energy that is counted, as in the 2s bands of N, O and F, is left out, so its count can be short.", "Energies are from the valence-band top, and states are counted down to −12 eV. A shell may have gaps between its marks, so its centre is a mean and needn't be a level. Weight in a distant band can pull a mark far out, and the centre too.", "The shares of the highest filled and the lowest empty state are means over any states that are degenerate with them. Those within 0.3 eV can differ, since a flatter band nearby can outweigh that state.", "The rest of the states lies in shells that aren't named, such as most elements' outer s, or in no orbital, as between the atoms. Most metals' empty p shells aren't projected on, so their neighbours' counts and shares take in part of that weight.", "These states are calculated without spin–orbit coupling, which would split W 5d.", "The remaining notes are on the crystal's structure and ground state.", "The gap in r²SCAN is typically 20 to 30% too narrow, by our tests."], "values": {"filled_shells": {"Ti 3d": {"electrons_per_atom": 2.0, "centre_eV": -2.72, "lower_mark_eV": -4.9, "upper_mark_eV": -1.1}, "W 5d": {"electrons_per_atom": 2.9, "centre_eV": -4.22, "lower_mark_eV": -5.2, "upper_mark_eV": -3.2}, "O 2p": {"electrons_per_atom": 4.8, "centre_eV": -2.21, "lower_mark_eV": -4.7, "upper_mark_eV": -0.4}}, "shares_within_0.3_eV_of_the_valence_band_top_percent": {"O 2p": 97, "Ti 3d": 2, "the rest": 1}, "shares_within_0.3_eV_of_the_conduction_band_bottom_percent": {"W 5d": 46, "Ti 3d": 41, "O 2p": 11, "the rest": 2}, "shares_of_the_highest_filled_state_percent": {"O 2p": 99, "the rest": 1}, "shares_of_the_lowest_empty_state_percent": {"W 5d": 47, "Ti 3d": 45, "O 2p": 6, "the rest": 2}}, "structure": {"cell": {"a": 12.956, "b": 9.249, "c": 9.326}, "sites": [["Ti", "4c", 0, 0.025, 0.25], ["Ti", "8d", 0.1411, 0.3925, 0.615], ["W", "8d", 0.1208, 0.2481, 0.9677], ["O", "8d", 0.0219, 0.3146, 0.5668], ["O", "8d", 0.0676, 0.1383, 0.1222], ["O", "8d", 0.0915, 0.0895, 0.8415], ["O", "8d", 0.1373, 0.4132, 0.0842], ["O", "8d", 0.1628, 0.3559, 0.8034], ["O", "8d", 0.2459, 0.3146, 0.5052]], "relaxed_in": "r²SCAN", "starting_structure": "a calculated one from the Alexandria database"}, "ground_state": {"method": "r²SCAN", "program": "our DFT code", "energy_above_hull_meV_per_atom": 106, "magnetic_order": "none"}, "run_times": {"this_property": ["Our DFT code, r²SCAN single point with density of states (68 atoms, 3×3×3 k-mesh, 180-point k-mesh for the density of states): 4.0 min on 16 vCPUs (AMD EPYC)."]}}